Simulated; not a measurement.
{"formula": "KCaCeBr6", "space_group": "P-31c", "property": "magnetic ground state among collinear orders", "method": {"name": "r²SCAN+U (U = 1 eV on Ce)", "program": "dft", "known_error": "On oxides and halides of Ce and uranium we have tested it on only two measured magnets, which are too few to give its error."}, "notes": ["The moments are spins alone, and a site's is that within a sphere whose radius is about 0.4 of its atom's shortest bond.", "This is the lowest state found from seven collinear starts.", "In our tests on UO₂, CeO₂ and CeF₃, the gap in r²SCAN+U was about 1 to 3 eV too narrow (against the measured gaps in Chen and Kaltsoyannis, J. Phys. Chem. C 126, 11426, 2022; Lukens et al., Chemical Science, 2023; and Itoh et al., Journal of Luminescence, 2009)."], "caution": "Some of these results are doubtful; see the notes after them.", "values": {"magnetic_order": "ferromagnetic", "kind_of_order_is_decided_in_this_method": false, "net_moment_μB_per_formula_unit": 1.0, "magnetisation_T": 0.034, "site_moments_μB": {"Ce": 1.01}}, "structure": {"cell": {"a": 7.546, "c": 13.989}, "sites": [["K", "2b", 0, 0, 0], ["Ca", "2c", "1/3", "2/3", 0.25], ["Ce", "2d", "2/3", "1/3", 0.25], ["Br", "12i", 0.0027, 0.366, 0.1325]], "relaxed_in": "r²SCAN+U (U = 1 eV on Ce)", "starting_structure": "a calculated one from the Alexandria database"}, "ground_state": {"method": "r²SCAN+U", "program": "dft", "energy_above_hull_meV_per_atom": 16}, "notes_on_the_results": {"notes": ["The magnetic order is undecided, since the lowest states are too close to rank with confidence. One of them has opposed spins and no net moment, and the values are for another. The spins lie 7.5 Å or more apart and hardly couple, so they would be paramagnetic at all but the lowest temperatures.", "The electrons with a U may settle in several states, and this is the lowest that a search found in this cell. The moment on Ce is the spin alone, without the orbital moment, which opposes the spin and is usually larger. A run that starts from free atoms' orbitals, with high parallel spins, ends instead in another insulating state. That lies 24 meV per atom above the lowest state that a search of the orbitals finds, with both on a starting guess that a learned potential had relaxed and DFT hadn't."]}}